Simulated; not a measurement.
{"material": "amorphous SiO₂/largely crystalline HfO₂ with an oxide layer of 75% Nb and 25% Mg", "family": "dipole layers between amorphous silica and largely crystalline hafnia", "design": {"dopant": "Mg", "codopant": "Nb", "share": 75}, "added_cations_1e14_per_cm2": {"Mg": 1.81, "Nb": 5.44}, "method": "Learned potentials made this structure. NEP89 quenched the two films, and PET-MAD relaxed them, and then, with every mass set to 25 u, melted the middle of the stack at 5000 K, held it at 3200 K for 4.5 ps, cooled it to 1400 K in 9 ps and then to 100 K, and relaxed it. r²SCAN at 500 eV (PAW, Γ point, dipole correction) then relaxed it for up to 12 steps, towards 0.12 eV/Å. Atoms tagged 0 stayed where the potentials put them, and those tagged 2 moved as one body. The undoped stacks' and crystalline oxides' values were calculated beforehand in the DFT code, with the same PAW files. A threshold shift is the vacuum step of a blank, which is the same stack with a layer of HfO₂, less this stack's.", "check_against_measurements": "This method missed its check: for six elements, differences between mean shifts were 0.32 V off, where 0.25 was allowed and predicting no change gives 0.44. That supports a large change's direction, and not its size. The other quantities are unchecked. No measured shift was compared for Nb.", "limits": "There is no silicon channel, gate metal or fixed charge, and the layer was put at the interface by hand. The potentials have no explicit long-range electrostatics. PET-MAD's energies favour large dipoles more than r²SCAN's do, so it probably exaggerates differences between layers. The slab's free faces can set its gap. The melt's height is fixed by an assumed volume for each oxide, which the added thickness mostly repeats.", "note": "This is one small glass. Its step scatters from glass to glass by 0.6 to 1.2 V, depending on the layer, so only the mean of many is a prediction. A state's shares are as the DFT code divides it among the atoms, and another division would give other shares.", "zero_of_the_shifts": "The blank only adds HfO₂ to HfO₂, which should shift nothing, yet its vacuum step lies 0.26 ± 0.05 V from that of the stack with no layer, for an unknown cause. So the zero of these shifts is unsure by about that much, and those from the blank were mostly more negative than the measured ones. This layer's mean shift is negative from the blank and positive from the stack with no layer, so the calculation doesn't show which way it moves a threshold.", "threshold_shift_of_all_cells_V": {"mean": -0.23, "standard_error": 0.07, "cells": 128, "mean_from_the_stack_with_no_layer": 0.035}, "r2SCAN": {"vacuum_step_hafnia_less_silica_eV": -0.833, "slab_gap_eV": 3.03, "highest_filled_state_shares": {"Si": 0.0, "O": 0.95, "Hf": 0.04, "Mg": 0.0, "Nb": 0.0}, "lowest_empty_state_shares": {"Si": 0.0, "O": 0.31, "Hf": 0.05, "Mg": 0.0, "Nb": 0.64}, "threshold_shift_V": -0.54, "largest_force_left_eV_per_angstrom": 0.2, "dopants": {"Mg": {"effective_coordination_number": 3.91, "oxygen_bond_angstrom": 2.023, "share_of_its_oxygens_on_Si": 0.14, "share_of_its_oxygens_on_Hf": 0.71}, "Nb": {"effective_coordination_number": 4.87, "oxygen_bond_angstrom": 1.922, "share_of_its_oxygens_on_Si": 0.15, "share_of_its_oxygens_on_Hf": 0.69}}, "Si_O_Si_bridges": 45, "oxygens_on_one_Si": 6, "O_O_bonds": 0}, "structure_from_the_learned_potentials": {"cell_angstrom": [10.5, 10.5, 29.0], "elements": "Si Si Si O Si O Si O O O O Si Si Si Si O O Si O Si Si O O Si O Si O O Si O O Si O Si O Si Si O Si Si Si O O O O O O O O Si O O O O Si O O O O O O O O O O O O O O O O O O Hf Hf O O O O O O O O O Hf O O O O O O O O Hf O O O Hf O Hf O O Hf O Hf Hf Hf O O O Hf O O Hf Hf O O Hf O O Hf Hf O O O Hf Hf O O Hf Hf O Hf O O O O Hf Hf O O Hf O O Mg O O O O O O O O O Nb O Nb O O O O Nb O Nb Nb Nb O O Mg", "tags": "1011110001110111010111011010011010000100011100000101010010010000010101112111121121112221222121112212112211222222221122221121211112112121121212211111111111111111111111111", "positions_angstrom": [[3.55, 7.759, 10.55], [4.583, 10.281, 5.983], [5.636, 6.136, 10.894], [3.599, 10.087, 18.508], [8.333, 9.162, 13.425], [8.382, 3.951, 9.954], [7.96, 3.932, 8.369], [3.571, 0.845, 5.225], [2.392, 4.998, 7.487], [2.253, 2.877, 12.348], [5.947, 6.926, 9.52], [7.902, 6.06, 13.05], [2.43, 1.911, 5.742], [3.584, 1.906, 12.517], [4.437, 3.369, 10.131], [2.857, 0.713, 9.653], [4.439, 0.126, 7.586], [1.896, 4.166, 11.391], [9.932, 1.533, 7.241], [9.38, 4.902, 10.836], [9.362, 10.235, 10.827], [4.407, 6.915, 11.652], [4.771, 2.489, 8.764], [3.175, 10.074, 10.758], [5.392, 4.618, 10.419], [3.667, 1.329, 8.388], [3.231, 6.618, 9.472], [2.744, 3.464, 5.314], [8.448, 7.494, 6.54], [3.205, 7.621, 15.004], [7.25, 9.643, 14.545], [3.612, 7.319, 6.27], [2.204, 5.532, 12.231], [7.721, 10.218, 5.802], [0.664, 5.128, 5.621], [2.115, 6.365, 8.319], [6.062, 6.389, 8.009], [8.173, 9.761, 11.883], [2.249, 4.91, 5.862], [8.604, 1.15, 8.095], [9.87, 1.815, 5.638], [2.897, 3.916, 10.119], [9.98, 8.89, 10.126], [9.112, 6.392, 10.205], [9.361, 3.34, 5.3], [0.924, 1.578, 5.173], [7.606, 2.42, 7.91], [9.434, 7.773, 7.818], [8.337, 8.736, 5.499], [9.923, 7.478, 9.323], [4.711, 6.505, 7.148], [4.657, 2.402, 11.408], [7.852, 10.403, 7.414], [1.738, 8.368, 17.447], [9.651, 4.77, 6.044], [9.295, 4.494, 7.616], [0.768, 6.615, 9.11], [6.132, 10.405, 5.456], [3.072, 6.178, 5.214], [9.015, 5.063, 12.41], [4.128, 8.732, 5.684], [7.008, 7.414, 7.234], [8.808, 6.131, 5.709], [6.715, 4.896, 7.998], [2.352, 7.602, 7.28], [4.768, 3.472, 18.181], [8.712, 0.802, 5.058], [4.404, 9.136, 10.189], [2.51, 1.845, 7.369], [8.872, 0.738, 9.639], [6.837, 6.266, 11.886], [0.376, 4.245, 10.833], [8.598, 1.566, 23.868], [5.182, 6.713, 19.516], [5.582, 10.101, 19.244], [10.186, 2.924, 17.777], [4.817, 8.508, 20.302], [8.568, 3.317, 21.914], [3.057, 4.82, 14.897], [5.188, 5.449, 16.506], [0.913, 8.552, 23.942], [9.713, 8.525, 20.308], [7.165, 5.372, 14.295], [4.62, 5.008, 20.315], [4.722, 5.055, 22.398], [8.601, 8.559, 23.878], [8.565, 10.306, 21.922], [3.667, 6.729, 18.174], [5.842, 3.308, 22.102], [3.352, 1.559, 23.88], [8.571, 6.817, 21.913], [1.941, 1.963, 19.837], [0.598, 6.811, 22.113], [3.347, 4.758, 16.953], [4.591, 1.401, 20.237], [5.63, 8.991, 17.457], [3.353, 8.55, 23.868], [7.312, 6.808, 23.495], [9.918, 5.066, 20.227], [9.978, 5.063, 22.4], [2.147, 4.496, 19.044], [7.047, 6.338, 19.021], [7.306, 3.312, 23.494], [3.319, 6.788, 21.92], [1.695, 6.924, 18.826], [2.293, 10.305, 19.946], [9.978, 8.558, 22.411], [3.312, 10.312, 21.924], [3.313, 3.299, 21.915], [3.351, 5.046, 23.874], [9.978, 1.56, 22.407], [0.911, 1.561, 23.937], [0.908, 5.061, 23.932], [7.309, 10.31, 23.502], [8.817, 6.77, 19.794], [7.425, 1.81, 15.92], [0.59, 3.31, 22.116], [2.063, 10.306, 23.512], [6.162, 8.556, 23.926], [0.591, 10.308, 22.128], [3.595, 3.187, 19.843], [7.12, 5.506, 16.237], [6.157, 5.059, 23.924], [4.301, 10.128, 15.266], [8.598, 5.067, 23.865], [9.214, 2.75, 16.06], [3.634, 8.883, 16.67], [6.936, 1.19, 18.764], [10.168, 6.803, 18.266], [2.061, 6.802, 23.505], [8.969, 10.302, 19.637], [0.607, 6.401, 14.46], [4.721, 1.56, 22.404], [9.331, 4.871, 15.871], [6.159, 1.565, 23.927], [9.755, 1.63, 20.292], [2.148, 10.49, 16.425], [4.729, 8.554, 22.402], [0.311, 3.23, 19.546], [5.837, 10.309, 22.118], [10.423, 0.626, 11.721], [2.062, 3.306, 23.503], [5.844, 6.805, 22.104], [1.477, 5.778, 16.86], [6.002, 0.677, 14.862], [2.757, 2.827, 16.541], [3.307, 0.342, 12.153], [7.293, 9.204, 19.668], [10.295, 0.923, 15.851], [8.172, 7.122, 16.51], [1.842, 1.167, 14.147], [5.03, 1.548, 16.496], [8.892, 9.938, 17.606], [7.553, 3.841, 17.347], [0.074, 0.995, 13.636], [1.942, 8.363, 20.119], [3.209, 1.317, 15.557], [9.654, 2.536, 14.026], [2.265, 8.691, 11.042], [4.347, 1.917, 13.955], [0.537, 10.347, 18.827], [0.264, 9.873, 16.953], [8.463, 7.543, 13.419], [2.389, 6.25, 14.044], [6.304, 2.417, 17.532], [10.259, 6.481, 16.252], [10.241, 8.405, 15.916], [9.778, 9.802, 13.844], [7.495, 8.96, 16.535]]}, "structure_after_r2SCAN": {"cell_angstrom": [10.5, 10.5, 29.0], "elements": "Si Si Si O Si O Si O O O O Si Si Si Si O O Si O Si Si O O Si O Si O O Si O O Si O Si O Si Si O Si Si Si O O O O O O O O Si O O O O Si O O O O O O O O O O O O O O O O O O Hf Hf O O O O O O O O O Hf O O O O O O O O Hf O O O Hf O Hf O O Hf O Hf Hf Hf O O O Hf O O Hf Hf O O Hf O O Hf Hf O O O Hf Hf O O Hf Hf O Hf O O O O Hf Hf O O Hf O O Mg O O O O O O O O O Nb O Nb O O O O Nb O Nb Nb Nb O O Mg", "tags": "1011110001110111010111011010011010000100011100000101010010010000010101112111121121112221222121112212112211222222221122221121211112112121121212211111111111111111111111111", "positions_angstrom": [[3.556, 7.701, 10.545], [4.583, 10.281, 5.983], [5.646, 6.078, 10.914], [3.637, 9.465, 18.57], [8.421, 8.856, 13.432], [8.371, 3.895, 9.938], [7.96, 3.932, 8.369], [3.571, 0.845, 5.225], [2.392, 4.998, 7.487], [2.099, 2.697, 12.251], [5.972, 6.876, 9.543], [7.927, 5.831, 13.05], [2.43, 1.911, 5.742], [3.467, 1.805, 12.472], [4.429, 3.33, 10.15], [2.863, 0.67, 9.631], [4.439, 0.126, 7.586], [1.869, 4.055, 11.362], [9.932, 1.533, 7.241], [9.386, 4.834, 10.794], [9.302, 10.152, 10.848], [4.403, 6.856, 11.645], [4.771, 2.489, 8.764], [3.165, 10.001, 10.707], [5.403, 4.557, 10.449], [3.667, 1.329, 8.388], [3.24, 6.564, 9.464], [2.744, 3.464, 5.314], [8.448, 7.494, 6.54], [3.426, 7.222, 15.059], [7.367, 9.222, 14.609], [3.612, 7.319, 6.27], [2.254, 5.329, 12.302], [7.721, 10.218, 5.802], [0.664, 5.128, 5.621], [2.115, 6.365, 8.319], [6.062, 6.389, 8.009], [8.178, 9.568, 11.936], [2.249, 4.91, 5.862], [8.604, 1.15, 8.095], [9.87, 1.815, 5.638], [2.895, 3.869, 10.107], [9.964, 8.844, 10.13], [9.109, 6.339, 10.201], [9.361, 3.34, 5.3], [0.924, 1.578, 5.173], [7.606, 2.42, 7.91], [9.434, 7.773, 7.818], [8.337, 8.736, 5.499], [9.91, 7.444, 9.322], [4.711, 6.505, 7.148], [4.582, 2.349, 11.422], [7.852, 10.403, 7.414], [1.876, 7.748, 17.456], [9.651, 4.77, 6.044], [9.295, 4.494, 7.616], [0.768, 6.608, 9.103], [6.132, 10.405, 5.456], [3.072, 6.178, 5.214], [9.006, 4.844, 12.36], [4.128, 8.732, 5.684], [7.008, 7.414, 7.234], [8.808, 6.131, 5.709], [6.715, 4.896, 7.998], [2.352, 7.602, 7.28], [4.6, 2.842, 18.37], [8.712, 0.802, 5.058], [4.412, 9.071, 10.173], [2.51, 1.845, 7.369], [8.837, 0.678, 9.65], [6.814, 6.164, 11.959], [0.392, 4.234, 10.738], [8.591, 0.794, 24.107], [5.194, 5.977, 19.908], [5.614, 9.524, 19.315], [10.206, 2.292, 18.019], [4.9, 7.866, 20.472], [8.561, 2.545, 22.152], [3.153, 4.433, 14.999], [5.355, 4.605, 16.586], [0.907, 7.78, 24.18], [9.743, 7.743, 20.532], [7.245, 5.12, 14.306], [4.661, 4.208, 20.588], [4.716, 4.282, 22.636], [8.595, 7.786, 24.116], [8.558, 9.533, 22.16], [3.781, 5.858, 18.461], [5.836, 2.536, 22.34], [3.346, 0.787, 24.119], [8.564, 6.044, 22.151], [1.921, 1.219, 20.079], [0.591, 6.038, 22.351], [3.441, 4.164, 17.057], [4.452, 0.578, 20.457], [5.722, 8.662, 17.383], [3.347, 7.777, 24.107], [7.305, 6.035, 23.733], [9.869, 4.286, 20.475], [9.971, 4.29, 22.638], [2.052, 3.751, 19.407], [7.057, 5.731, 19.387], [7.3, 2.54, 23.733], [3.312, 6.016, 22.159], [1.821, 6.38, 18.909], [2.477, 9.69, 20.142], [9.971, 7.785, 22.65], [3.306, 9.539, 22.162], [3.307, 2.526, 22.153], [3.345, 4.273, 24.113], [9.972, 0.788, 22.645], [0.904, 0.788, 24.175], [0.902, 4.288, 24.171], [7.303, 9.537, 23.741], [8.897, 5.984, 20.018], [7.525, 1.202, 16.161], [0.584, 2.538, 22.354], [2.056, 9.534, 23.75], [6.156, 7.783, 24.164], [0.585, 9.535, 22.367], [3.528, 2.503, 20.067], [7.265, 4.989, 16.247], [6.15, 4.286, 24.162], [4.368, 9.853, 15.242], [8.592, 4.294, 24.103], [9.254, 2.19, 16.294], [3.73, 8.562, 16.636], [6.576, 0.805, 18.789], [10.256, 6.146, 18.472], [2.055, 6.03, 23.743], [9.173, 9.557, 19.834], [0.768, 5.998, 14.69], [4.715, 0.787, 22.642], [9.41, 4.394, 16.014], [6.153, 0.793, 24.166], [9.781, 0.867, 20.519], [2.208, 10.026, 16.403], [4.723, 7.781, 22.64], [0.319, 2.528, 19.797], [5.83, 9.537, 22.356], [10.34, 0.512, 11.784], [2.055, 2.534, 23.741], [5.837, 6.032, 22.342], [1.553, 5.146, 17.042], [6.169, 0.182, 15.09], [2.642, 2.329, 16.62], [3.286, 0.231, 12.115], [7.364, 8.801, 19.714], [10.345, 0.441, 15.957], [8.191, 6.602, 16.744], [1.792, 0.866, 14.141], [5.06, 1.449, 16.24], [9.025, 9.496, 17.782], [7.663, 3.344, 17.451], [0.027, 0.692, 13.711], [2.055, 7.73, 20.256], [3.218, 0.988, 15.488], [9.548, 2.149, 14.228], [2.249, 8.626, 10.97], [4.104, 1.858, 13.942], [0.705, 9.647, 18.949], [0.381, 9.386, 17.061], [8.612, 7.251, 13.392], [2.515, 5.871, 14.155], [6.229, 2.082, 17.557], [10.372, 5.962, 16.459], [10.225, 7.911, 16.106], [9.884, 9.428, 13.86], [7.679, 8.507, 16.652]]}, "run_times": ["melt and quench of 2 cells with the learned potential PET-MAD, 64 runs (169 atoms): 3,470 to 7,090 s each on 4 vCPUs (AMD EPYC, Intel Xeon).", "r²SCAN relaxation, 128 runs (169 atoms): 114 to 1,054 s each on 16 vCPUs (AMD EPYC, Intel Xeon).", "HSE06 single point, 4 runs (169 atoms): 475 to 845 s each on 16 vCPUs (AMD EPYC, Intel Xeon)."]}